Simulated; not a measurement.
{"step": "TiCl4* → TiCl3* + Cl*", "covered_by": "I*, 8 in the cell, or 5.9 a nm²", "face": "C54-TiSi₂(111)", "about": "Part of a network of reactions for the thermal atomic layer deposition of TiSi2 on itself. The slab was cut from the crystal at rev-vdW-DF2's lattice (a = 4.805, b = 8.267, c = 8.541 Å), and is 6.9 Å thick, with its lowest 42% of atoms held and Si outermost. In rev-vdW-DF2 it had the lowest surface energy of 26 endings of 9 low-index faces that aren't polar, each in its smallest cell, at chemical potentials midway between those of the film's equilibria with its two neighbouring solids. In rev-vdW-DF2's tests of this slab with Cl, CO and an adatom, a finer k-mesh than the energies' moved an energy of adsorption by up to 0.01 eV (1.1%), a wider cell (where the site was the same) by 0.006 eV (0.5%), and more held layers by 0.04 eV (3.5%), where the percentages are of those energies' mean size. The film is taken to be this form of the crystal, though it may grow in another, or be amorphous.", "method": "Plane-wave PAW DFT in our DFT code. rev-vdW-DF2 made the structures and vibrations, from starts that learned potentials proposed, and r²SCAN+rVV10, optB88-vdW and RPBE are single points on those structures. optB88-vdW is close kin to rev-vdW-DF2, so their agreement shows little. RPBE has no dispersion, so it binds large fragments too weakly, to the slab and to each other. A star marks what is adsorbed. Energies are electronic, with no zero-point energy unless they say so. PET-MAD ran with D3 dispersion. The slab is Ti24Si48, with its lowest 30 atoms held, in a cell of 1.36 nm² by 27.5 Å, with a dipole correction. Its k-mesh is 2×2 shifted for structures and 3×3 for energies, which are extrapolated from a Gaussian smearing of 0.2 eV. Each energy had a search for lower electronic states. rev-vdW-DF2's also tested for a magnet, and the other methods have spin only where it found one. In a bond or a structure the slab's atoms are marked (s) and the layer's (l), and z is from the slab's highest atom under the layer alone. Atoms count as bonded within 1.22 times the sum of their covalent radii plus 0.1 Å, and hollows of different stacking aren't told apart. Wavenumbers are with the slab held still, so by the reduced mass the stretch of a bond to one of its atoms is too low, by up to about half where that atom is much the lighter. The layer is held still too, so the stretch of a heavy atom's bond to one of its light atoms can be several times too low. The layer's copies are spectators, and whatever the equation names is added to them. Every structure has that same count, which stay whole on the slab but are arranged anew, and its energy is taken against the layer alone, as its own search arranged it, which needn't be the lowest way. What is added can squeeze the spectators into the rest of a small cell, which can cost more than on a wide face at this coverage. Only a metal atom that is added, bare or in a complex, may bond to spectators, and not if one of its ligands is their like. Any other bond to one counts as another species, and so as another step. Whether such a layer would form, or last at a process's temperature, isn't tested here. Each reactant and product is at its lowest found, in a cell of its own with the whole layer. But TiCl4* was sought by landing the free molecule, so a lower form may lie behind a barrier. A path may pass through such a form, and the values still count from the given one.", "the_layer_alone_in_rev-vdW-DF2": {"copies_by_their_bonds": {"I to 1 Si and 1 Ti": 6, "I to 1 Si": 2}}, "search": "The learned potential PET-MAD began 18 scans and 40 guesses with the bonds half made, tried tops in 64 further arrangements of the spectators, and refined the lowest. DFT tried 2 of its lowest paths, and a lower one may exist. Moves between sites, of the spectators too, are taken to be faster than the step.", "known_errors": ["Against 15 barriers of small molecules on Ru, Rh, Ir and NiAl, derived from measurements (three are those of functionals that match molecular beams, one of them RPBE), the mean absolute error was 0.41 eV (46% of the mean size) in rev-vdW-DF2, 0.50 (55%) in r²SCAN+rVV10, 0.35 (39%) in optB88-vdW and 0.16 (18%) in RPBE. On average rev-vdW-DF2 put the 7 from the gas 0.56 eV (77%) too low, the 5 splittings on the surface 0.29 eV (31%) too low and the 3 recombinations 0.28 eV (22%) too high. In rev-vdW-DF2, 29 differences between them of over 0.2 eV (0.87 on average) were 58% off, and 86% had the right sign. So rev-vdW-DF2 missed our pass mark (0.2 eV and 25%, with differences under 50% off and 85% right in sign). RPBE met it. Trends between faces are barely tested. No measured case had a halogen, a precursor or a large ligand, or was on Mo or a silicide.", "In all 26 whole reactions that were checked against tabulated enthalpies (of metal halides, carbonyls and RuO₄), all four methods put the way from the gaseous precursor to the film too far uphill, by a mean 1.6 to 1.9 eV a molecule (47% to 57% of the mean size). Their spread doesn't show this error, and how it's shared among the steps is unknown.", "That check is of clean faces. Among spectators only two values were checked, water's binding among O on Ru and CO's barrier to burning among O on Rh (with 0.44 of a layer, against the measured 0.5), and the mean absolute error was 0.18 eV (20% of the mean size) in rev-vdW-DF2, 0.33 (37%) in r²SCAN+rVV10, 0.18 (21%) in optB88-vdW and 0.27 (30%) in RPBE. These are too few for a pass.", "A lower arrangement may exist. A fragment that is no step's reactant has seldom had such a start.", "Of 161 random states and tops on covered faces, a search twice as long from another seed found one lower by over 0.1 eV for 29 (18%), by 1.12 eV at most, and only a higher one for 25. It found one for 1 of the 2 that had none.", "In 14 random cases with no spin in the narrower cells, VASP's r²SCAN+rVV10 gave the saddles' heights over their two ends within 0.008 eV of this program's on average (1.0% of their mean size), and 0.04 eV at worst."], "outcome": "On the lowest proposed path DFT couldn't converge this step's saddle, so the barrier is only an estimate, which may be too high or too low. The top is no stationary point: DFT relaxed it with its reacting coordinates held where PET-MAD's path was highest, and with springs on any other bond within the adsorbate that was about to part. ", "top_above_the_reactants_eV": {"clean": {"rev-vdW-DF2": 0.25, "r²SCAN+rVV10": 0.24, "optB88-vdW": 0.21, "RPBE": -0.05}}, "top_above_the_free_molecule_eV": {"clean": {"rev-vdW-DF2": -0.52, "r²SCAN+rVV10": -0.52, "optB88-vdW": -0.58, "RPBE": 0.63}}, "in_rev-vdW-DF2": {"apart": {"TiCl4*": "no bond to the slab", "Cl*": "Cl to 1 Si"}, "at_the_top": {"bonds_to_the_slab_Å": {"Cl3–Si(s)": [2.31], "Cl3–Ti(s)": [2.63]}, "own_bonds_Å": {"Ti1–Cl2": 2.19, "Ti1–Cl4": 2.19, "Ti1–Cl5": 2.21}, "bader_charge_e": -0.33, "bader_charges_e": {"Ti1": 1.83, "Cl2": -0.48, "Cl3": -0.68, "Cl4": -0.48, "Cl5": -0.51}, "work_function_eV": {"the_layer_alone": 4.99, "with_it": 5.35}, "wavenumbers_cm-1": "22i 22 48 83 86 91 100 126 132 139 201 225 402 428 457", "to_the_nearest_spectators_Å": ["Ti1–I(l) 2.66", "Ti1–I(l) 3.36", "Cl5–I(l) 4.14"], "structure_Å": "Ti1 0.00 0.00 4.25; Cl2 -1.61 0.34 5.69; Cl3 0.88 -0.97 0.97; Cl4 1.81 0.52 5.38; Cl5 0.35 -2.17 4.02; Ti(s) -0.24 -0.29 -1.30; Si(s) 1.77 -1.77 -1.01; I(l) 0.06 2.15 2.68; I(l) -2.67 -0.85 2.40; I(l) 2.48 -4.75 1.58"}}, "notes": ["TiCl4* is bound differently on the clean face (Ti to 2 Si and 1 Ti; Cl to 1 Ti (×2)), so the two faces' values are of unlike states.", "The two faces' tops are bound in unlike ways, so their difference includes a change of path.", "Where a top lies below the reactants or the products, the barrier is only the rise to the higher of those.", "In RPBE the reactant lies above the free molecule at this structure, so barriers and rates from that state mean little there."], "doubts": ["The barrier to getting through the layer from the gas has no estimate here, and may be what limits this step."], "notes_on_the_results": {"doubts": ["Cl*, with the layer, moves an atom of the slab by about 1.15 Å, so it doesn't simply lie on the face as that was cut."]}, "run_times": ["a search for a fragment's layers with the learned potential PET-MAD (90 atoms): 1,979 s on 16 vCPUs (AMD EPYC).", "anneals by molecular dynamics, and relaxations with a learned potential, and not DFT (80 atoms): 102 s on one shared H100.", "relaxations with a learned potential, and not DFT (80 atoms): 1 s on one shared H100.", "rev-vdW-DF2 relaxation of a slab in our DFT code, 5 runs (80 atoms): 59 to 102 s each on 16 vCPUs (AMD EPYC).", "rev-vdW-DF2 single point on a slab in our DFT code, with a search for lower electronic states, 4 runs (80 to 85 atoms): 53 to 329 s each on 16 vCPUs (AMD EPYC, Intel Xeon).", "a search for a fragment's poses with the learned potential PET-MAD (77 atoms): 620 s on 16 vCPUs (AMD EPYC).", "a search for a step's saddles with the learned potential PET-MAD, 2 runs (77 to 85 atoms): 496 to 1,077 s each on 16 vCPUs (AMD EPYC).", "a search for a fragment's poses among spectators with the learned potential PET-MAD (85 atoms): 576 s on 16 vCPUs (Intel Xeon).", "rev-vdW-DF2 search for a saddle and its ends in our DFT code, with the learned potential PET-MAD choosing the steps (85 atoms): 951 s on 16 vCPUs (AMD EPYC).", "r²SCAN+rVV10 single point on a slab in our DFT code, with a search for lower electronic states, 2 runs (80 to 85 atoms): 117 to 289 s each on 16 vCPUs (AMD EPYC, Intel Xeon).", "optB88-vdW single point on a slab in our DFT code, with a search for lower electronic states, 2 runs (80 to 85 atoms): 59 to 125 s each on 16 vCPUs (AMD EPYC, Intel Xeon).", "RPBE single point on a slab in our DFT code, with a search for lower electronic states, 2 runs (80 to 85 atoms): 41 to 54 s each on 16 vCPUs (AMD EPYC).", "rev-vdW-DF2 force constants of an adsorbate by finite differences in our DFT code (85 atoms): 620 s on 16 vCPUs (AMD EPYC)."]}